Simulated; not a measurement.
{"formula": "Ag4BiF10", "space_group": "I4/m", "property": "Bader charges", "method": {"name": "r²SCAN, with Bader's analysis of the density", "program": "our DFT code", "known_error": "In our tests on over 100 crystals, our DFT code's and VASP's mean charges of an element differed by 0.01 e in the median, and by about 0.3 e at most, in perchlorates, where our DFT code's match a calculation with all the electrons."}, "notes": ["Sites are numbered by element in the order of the structure's list, and are given only where an element's atoms differ by 0.05 e or more.", "A Bader charge is not an oxidation state: in a salt it's usually smaller, and in an alloy it also counts how the atoms share the space.", "Our own script averages the atoms' charges, and gives any maximum of the density on a bond between two like atoms of a non-metal or metalloid to those atoms.", "Electrons between the atoms, as in an electride, count as an atom's unless the density has a maximum there.", "The values leave out spin–orbit coupling.", "The remaining notes are on the crystal's structure and ground state.", "Without a U, r²SCAN can turn an insulating oxide or halide with moments into a metal.", "r²SCAN can give a metal moments that are too large, or that the real one lacks, and can choose the wrong order."], "values": {"mean_charges_e": {"Ag": 1.18, "Bi": 2.29, "F": -0.7}, "charges_of_unlike_sites_e": {"F1": -0.65, "F2": -0.71}, "mean_basin_volumes_Å3": {"Ag": 15.8, "Bi": 15.9, "F": 12.8}}, "structure": {"cell": {"a": 8.682, "c": 5.5}, "sites": [["Ag", "8h", 0.1967, 0.4066, 0], ["Bi", "2a", 0, 0, 0], ["F", "4d", 0, 0.5, 0.25], ["F", "16i", 0.1193, 0.1808, 0.2524]], "relaxed_in": "r²SCAN", "starting_structure": "a calculated one from the Alexandria database"}, "ground_state": {"method": "r²SCAN", "program": "our DFT code", "energy_above_hull_meV_per_atom": 66, "magnetic_order": "ferromagnetic"}, "run_times": {"this_property": ["Our DFT code, r²SCAN single point with Bader charges (15 atoms, 648 k-points, spin-polarised): 75 s on 16 vCPUs (Intel Xeon)."]}}